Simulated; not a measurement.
{"formula": "MgHfSb", "space_group": "P4/nmm", "property": "electric field gradients and quadrupole couplings", "method": {"name": "r²SCAN", "program": "dft", "known_error": "In our tests on 74 crystals, 83 quadrupole couplings of various elements lay typically 10% from the measured ones, and within 25% four times in five, though small ones can be far off."}, "notes": ["The gradients are for atoms at rest. Vzz is the tensor's principal value of largest size. A coupling is the size of eQVzz/h, for the isotope's tabulated quadrupole moment Q (Stone, IAEA, INDC(NDS)-0833, 2021).", "Spin–orbit coupling is left out, which can move the gradients at and beside Hf and Sb. In our tests it moved some heavy elements' by next to nothing, and Bi's in Bi₂Se₃ by over half."], "caution": "Some of these results are doubtful; see the notes after them.", "values": {"sites": {"Mg": {"Vzz_1e21_V_per_m2": -1.67, "asymmetry": 0.0, "isotope": "25Mg", "quadrupole_coupling_size_MHz": 8.03, "highest_NQR_line_MHz": 2.41}, "Hf": {"Vzz_1e21_V_per_m2": 10.6, "asymmetry": 0.0, "isotope": "177Hf", "quadrupole_coupling_size_MHz": 866, "highest_NQR_line_MHz": 186}, "Sb": {"Vzz_1e21_V_per_m2": -6.87, "asymmetry": 0.0, "Vzz_axis": "along c (towards a neighbouring Mg)", "isotope": "121Sb", "quadrupole_coupling_size_MHz": 90.2, "highest_NQR_line_MHz": 27.1}}}, "structure": {"origin_choice": 2, "cell": {"a": 4.293, "c": 7.395}, "sites": [["Mg", "2c", 0.25, 0.25, 0.3206], ["Hf", "2a", 0.75, 0.25, 0], ["Sb", "2c", 0.25, 0.25, 0.7116]], "relaxed_in": "r²SCAN", "starting_structure": "a calculated one from the Open Quantum Materials Database"}, "ground_state": {"method": "r²SCAN", "program": "dft", "energy_above_hull_meV_per_atom": 0, "magnetic_order": "none"}, "notes_on_the_results": {"notes": ["By Löwdin's projections, Sb's p orbital along the axis of Vzz holds 1.46 electrons, and the two across it 1.40 each on average. These counts move charge from anions to cations, so they compare only between sites with like neighbours, and to about 0.03 electron. In our tests an imbalance of under 0.2 electron followed the gradient poorly.", "At Mg and Hf, a coarser mesh of k-points may change the gradient by up to a quarter, or by 0.04 × 10²¹ V/m² where it is small."]}, "run_times": {"this_property": ["r²SCAN single point with electric field gradients (6 atoms, 2,904 k-points): 11 s on 16 vCPUs (AMD EPYC).", "r²SCAN single point with electric field gradients (6 atoms, 1,440 k-points): 27 s on 4 vCPUs (AMD EPYC).", "r²SCAN single point (6 atoms, 640 k-points): 11 s on 4 vCPUs (AMD EPYC).", "Together these used 5.5 vCPU-minutes."]}}